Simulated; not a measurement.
{"formula": "Sr2LaCoMnO7", "space_group": "Cm", "property": "lattice thermal conductivity", "of": {"temperature_K": 300}, "method": {"name": "the phonons' Boltzmann equation with three-phonon, four-phonon and isotope scattering but none by electrons or spins, and wave-like tunnelling between branches, on forces from r²SCAN+U", "program": "The DFT code, phono3py 4.13 and FourPhonon 1.3, with our own scripts for the force constants", "known_error": "Our test against measurement left out runs that failed such a check."}, "notes": ["The crystal is taken as perfectly ordered, and any mixing of its elements on one kind of site, as in a solid solution, would usually lower the conductivity, and greatly if their masses differ widely.", "The forces are those of the ferromagnetic state that was calculated, at 0 K. Heat that the spins carry is left out, and so is their scattering of phonons. That scattering would lower the lattice's part, above all where the spins are disordered. In r²SCAN+U the crystal has no gap, or one of under 0.1 eV. Heat that electrons carry, which is most of a good metal's, is left out, and so is their scattering of phonons. In our test, InAs, InSb and black phosphorus, whose calculated gaps are under 0.1 eV, came within 13% of their measured conductivities. Cu, TiC and θ-TaN came within 15% of the lattice's part in published calculations that have that scattering, but W was 4 times as high. Al was about 2 to 3.5 times as high as published even without it. TiN, HfN, TaC and NbC, which were checked for their high values, were 4 to 9 times as high as published lattice parts.", "An element's sites are numbered in the order in which the structure lists them.", "The supercells' electrons are smeared by 0.2 eV, which weakens any anomaly that comes from the Fermi surface.", "Wavevectors q are in the reciprocal axes of the conventional cell.", "The remaining notes are on the crystal's structure and ground state.", "r²SCAN+U can choose the wrong magnetic order, or give one to a crystal that really has none.", "With a U, an order of the d orbitals can distort a crystal far more than it really does."], "caution": "Some of these results are doubtful; see the notes after them.", "values": {"conductivity_W_per_m_K": null}, "structure": {"cell": {"a": 5.441, "b": 5.433, "c": 10.364, "beta": 105.11}, "sites": [["Sr", "2a", 0, 0, 0], ["Sr", "2a", 0.1777, 0, 0.3601], ["La", "2a", 0.3648, 0, 0.7256], ["Co", "2a", 0.7765, 0, 0.5532], ["Mn", "2a", 0.584, 0, 0.1693], ["O", "2a", 0.4839, 0, 0.9676], ["O", "2a", 0.6781, 0, 0.3582], ["O", "2a", 0.8749, 0, 0.7544], ["O", "4b", 0.0311, 0.2497, 0.5629], ["O", "4b", 0.3334, 0.25, 0.1679]], "relaxed_in": "r²SCAN+U (U = 2.3 eV on Co and 1.7 eV on Mn)", "starting_structure": "a calculated one from the Alexandria database"}, "ground_state": {"method": "r²SCAN+U", "program": "dft", "energy_above_hull_meV_per_atom": 31, "magnetic_order": "ferromagnetic", "kind_of_order_is_decided_in_this_method": false}, "notes_on_the_results": {"notes": ["Those differ slightly, which adds to the error of any difference between the runs, and can by itself fail a check.", "The conductivity isn't settled, since the fitted force constants miss the cubic forces by 26.1%, where the limit is 25%. That is a failure of the fit, which in a magnet or a metal can come of the electrons changing their state as the atoms move.", "The solution itself came to 4.34 W/(m K), as a mean over directions. That and the figures below may be far off, and count as no values. The force constants were fitted to the forces in 140 randomly displaced supercells, without the long-range forces of Born charges, which need a gap.", "By direction, the solution came to 4.91 W/(m K) along a, 4.88 along b and 3.28 along c.", "The heat capacity is 2.81 MJ/(m³ K). In displacements as large as classical thermal motion's, the cubic forces are 16% of the harmonic ones. The strongest bonds set that figure, which says little of a loosely held atom. Over all the modes, most of which carry little heat, the phonons' widths are on average 3.4% of their frequencies. Four-phonon collisions make 6% of the scattering of those that carry the heat.", "Half of the heat is carried by phonons below 75 cm⁻¹, and nine tenths below 360, in a spectrum that reaches 676. Half is carried by free paths of over 16 nm, in modes that hold 0.98% of the heat capacity. Half is carried by phonons that are faster than 3.3 km/s, and half by those that live longer than 4.8 ps. These medians follow whichever modes still carry the heat, so more scattering can raise them.", "By frequency, in steps of 50 cm⁻¹ from zero, the shares of the heat are 28, 36, 10, 3, 4, 4, 5, 4 and 3%, with 5% above 450. By branch, counted from the lowest at each wavevector, the first 6 carry 18, 25, 18, 3, 4 and 1%, and the other 30 together 32%.", "These are the 8 modes with the largest shares of the heat on this mesh of 810 wavevectors, each with its number of equivalent wavevectors, its frequency, speed and lifetime, and their joint share: branch 1 at q = (0, 0, 1/5), ×2, 25 cm⁻¹, 3.7 km/s, 59 ps, 2.7%; branch 3 at q = (0, 1/9, 1/5), ×4, 61 cm⁻¹, 6.0 km/s, 12 ps, 2.7%; branch 2 at q = (0, 0, 1/5), ×2, 25 cm⁻¹, 3.8 km/s, 54 ps, 2.7%; branch 3 at q = (1/9, 0, 0), ×2, 45 cm⁻¹, 6.2 km/s, 16 ps, 2.2%; branch 3 at q = (1/9, 0, −1/5), ×2, 52 cm⁻¹, 6.0 km/s, 16 ps, 2.1%; branch 3 at q = (0, 1/9, 0), ×2, 43 cm⁻¹, 6.0 km/s, 13 ps, 1.7%; branch 1 at q = (0, 1/9, 0), ×2, 22 cm⁻¹, 3.4 km/s, 40 ps, 1.7%; branch 3 at q = (1/9, 1/9, 0), ×4, 60 cm⁻¹, 5.9 km/s, 7.4 ps, 1.6%. The modes nearest Γ also stand for the longer waves that the mesh misses, so their shares, and those of the lowest frequencies, depend on the mesh.", "It would be 6% higher without four-phonon scattering, the same with one isotope of each element, and 2% lower by relaxation times, which treat every collision as resisting the flow. Tunnelling between modes gives 16% of it, or 0.69 W/(m K), which is left out of the shares of the heat above. Our own correction for the longest sound waves, which phono3py's mesh samples poorly, gives 11% of the conductivity. In grains of 100 nm, whose walls scatter every phonon, it is 3.51 W/(m K), or 81% as much. That includes 0.69 W/(m K) of tunnelling, which was calculated again with the walls' scattering added to the modes' widths. Of the heat in those grains, tunnelling aside, half is carried below 93 cm⁻¹ and nine tenths below 387, and the lowest three branches carry 51%. With tunnelling, the conductivity within such a grain is 4.15 W/(m K) along a, 4.14 along b and 2.34 along c. Tunnelling isn't calculated again for the mean values without four-phonon scattering and with one isotope of each element, but is held at 0.69 W/(m K).", "By the fitted force constants, the lowest optical mode at Γ is 88 cm⁻¹, moving the atoms mostly along a, with 53% of its kinetic energy on La and 29% on Sr (17% on Sr2 and 12% on Sr1); and the lowest mode of the waves that double the cell, at q = (0, 0, 1/2), is 55 cm⁻¹, moving the atoms mostly along a, with 34% of its kinetic energy on Sr (28% on Sr2), 26% on La, 18% on O and 14% on Co. A mode can be low because its atoms are heavy, so these shares needn't show which atom is held most loosely.", "A separate calculation of its harmonic spectrum, by frozen waves, found no imaginary mode at its own wavevectors.", "The remaining notes are on the crystal's structure and ground state.", "The crystal's structure is within 0.1 Å of space group I4mm.", "The crystal's relaxation began in space group I4mm with 12 atoms in the primitive cell, and didn't keep that symmetry.", "The magnetic order is undecided, since the lowest states are too close to rank with confidence.", "The crystal comes out as a metal with its U, which suits insulators: a U favours moments, and an order of charges or orbitals that would open a gap can be missed."]}, "run_times": {"this_property": ["Drawing of randomly displaced supercells: 2 s on 4 vCPUs (AMD EPYC).", "r²SCAN+U single point, 138 runs (spin-polarised): from 76 s (36 atoms, 45 k-points) to 18 min (60 atoms, 4×4×4 k-mesh) on 16 vCPUs, summing to 12 h.", "r²SCAN+U single point, with its SCF unconverged, 8 runs (spin-polarised): from 12 min (48 atoms, 36 k-points) to 34 min (60 atoms, 42 k-points) on 16 vCPUs, summing to 2.5 h.", "r²SCAN+U single point, 7 runs (60 atoms, spin-polarised): from 18 min (3×3×3 k-mesh) to 50 min (42 k-points) on 32 vCPUs, summing to 3.2 h.", "r²SCAN+U single point, unfinished (48 atoms, 36 k-points, spin-polarised): 6.3 h on 16 vCPUs (AMD EPYC).", "phono3py and FourPhonon, phonon Boltzmann transport with three-phonon scattering and randomly sampled four-phonon processes, after a fit of force constants to given forces (12 atoms, 810 three-phonon q-points): 8.8 min on 16 vCPUs (Intel Xeon).", "Together these used 439 vCPU-hours."]}}